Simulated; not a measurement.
{"formula": "GeP3", "space_group": "R-3m", "property": "optical response and colour of a metal", "method": {"name": "r²SCAN", "program": "dft", "known_error": "In our tests on 21 metals, its reflectance near 633 nm missed the measured one by 4 percentage points in the median, but by 19 to 28 in copper, TiN and AuAl₂, and in an earlier test by 38 in VN."}, "notes": ["The spectrum is that of independent particles, without local fields or spin–orbit coupling. The free electrons' damping isn't calculated, but taken as 0.1 eV. The transitions between bands are smeared by 0.1 eV, and their lifetimes, which would smooth peaks and dips, are left out.", "A reflectance is a flat surface's at normal incidence, and the colour is that of its mirror reflection in daylight. They and ε are means over polarisations. The film is free-standing and has that mean ε, and the sunlight is AM1.5G. The sphere is far smaller than the wavelength, and a value for a range is a mean over photon energy.", "Local fields would change ε most for light polarised perpendicular to its layers.", "The lowest plasmon is taken as the first energy at which ε₁ rises through zero with an ε₂ under 2, or under 5 if that zero is sharp."], "values": {"unscreened_plasma_energy_of_free_electrons_eV": 4.33, "least_unscreened_plasma_energy_over_polarisations_eV": 3.86, "polarisation_of_plasmon_and_onset": "along c", "lowest_plasmon_eV": null, "interband_onset_eV": null, "reflectance_percent": {"450 nm": 45, "550 nm": 40, "633 nm": 36, "650 nm": 36}, "permittivity_at_633_nm": {"ε1": 11, "ε2": 9.5}, "interband_ε2": {"0.5 eV": 12, "0.75 eV": 25, "1 eV": 36, "1.25 eV": 16, "1.5 eV": 8.1, "2 eV": 9.5, "3 eV": 19, "5 eV": 14}, "colour_CIELAB": {"L*": 69, "a*": 0, "b*": -6, "C*": 6}, "sunlight_absorbed_by_an_opaque_piece_percent": 52, "daylight_through_a_10_nm_film_percent": 34, "width_of_hyperbolic_range_eV": 0.0, "absorption_of_a_small_sphere_in_water_um2_per_um3": {"400 to 700 nm": 7.7, "700 to 1350 nm": 9.0}, "mean_interband_ε2_from_800_to_2500_nm": 21}, "structure": {"cell": {"a": 7.065, "c": 10.092}, "sites": [["Ge", "6c", 0, 0, 0.2362], ["P", "18h", 0.1589, 0.8411, 0.5526]], "relaxed_in": "r²SCAN", "starting_structure": "a measured one from the Crystallography Open Database"}, "ground_state": {"method": "r²SCAN", "program": "dft", "energy_above_hull_meV_per_atom": 50, "magnetic_order": "none"}, "notes_on_the_results": {"notes": ["The free electrons' plasma energy is 4.33 eV (3.9 across c and 5.1 along c). The plasmon is given for light polarised along c, where the crystal conducts best. That polarisation's ε₁ first rises through zero at 1.47 eV, but with an ε₂ of 6.7 that is too damped to count as a plasmon. That polarisation has no plasmon up to 17 eV.", "Up to 8 eV, the mean ε₂ of the transitions between bands has local peaks of 41 at 0.9 eV and 26 at 4.0 eV. For light polarised along c, the ε₂ of the transitions between bands is already over 1 at 0.3 eV, the lowest energy that is looked at, so no onset is given.", "At 633 nm, depending on the polarisation, it reflects 39% across c and 31% along c, a contrast of 8 points.", "Between 0.5 and 5 eV, a small sphere of it in water absorbs with its most prominent peak at 1.46 eV, where its cross-section for each volume is 16 μm² per μm³ and ε is −0.25 + 6.8i for the polarisation that absorbs most. By 5 eV that cross-section has risen further, to 37. The sphere's plasmon needs ε₁ near −3.5 and a small ε₂.", "From 0.54 eV to 0.94 eV, ε₁ is negative for one polarisation and positive for another, and that is the widest of several such stretches. But to count as hyperbolic it has to be larger in size than ε₂ in both, and no such range is 0.05 eV wide. Within that stretch it comes nearest at 0.68 eV, where ε is 25 + 27i across c and −46 + 16i along c."]}, "run_times": {"this_property": ["r²SCAN single point with independent-particle optics (8 atoms, 500 k-points, 43 empty bands): 9.7 min on 4 vCPUs (AMD EPYC)."]}}